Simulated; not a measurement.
{"formula": "Ba2MgIr2Ga", "space_group": "Ibam", "property": "plasma frequency and Fermi velocity", "method": {"name": "r²SCAN", "program": "The DFT code and BoltzTraP2 26.3.1", "known_error": "In our tests on 28 metals, its plasma frequencies missed the measured ones by 13% in the median and were mostly too high, most of all in the magnets Fe and FeSn, at 1.7 and 2.6 times the measured."}, "notes": ["BoltzTraP2 interpolated the bands from 322 irreducible k-points. The sums over the Fermi surface are at 300 K, without spin–orbit coupling. The plasma frequency is Drude's, unscreened. All electrons are taken to have one mean free path λ, which isn't calculated. Correlations that make electrons heavier are left out."], "structure": {"cell": {"a": 6.121, "b": 15.912, "c": 6.226}, "sites": [["Ba", "8j", 0.2478, 0.3318, 0], ["Mg", "4a", 0, 0, 0.25], ["Ir", "8j", 0.228, 0.5906, 0], ["Ga", "4b", 0.5, 0, 0.25]], "relaxed_in": "r²SCAN", "starting_structure": "a calculated one from the Alexandria database"}, "values": {"plasma_frequency_eV": 2.73, "rms_fermi_velocity_1e5_m_per_s": 4.51, "resistivity_times_mean_free_path_1e-16_ohm_m2": 33.8, "lowest_plasma_frequency_eV": 1.45, "highest_plasma_frequency_eV": 3.42, "resistivity_times_mean_free_path_along_best_axis_1e-16_ohm_m2": 23.4, "resistivity_times_mean_free_path_along_worst_axis_1e-16_ohm_m2": 85.6}, "ground_state": {"method": "r²SCAN", "program": "dft", "energy_above_hull_meV_per_atom": 66, "magnetic_order": "none"}, "notes_on_the_results": {"notes": ["The plasma frequency is 3.42 eV along c, 2.94 along a and 1.45 along b, with a root mean square of 2.73. On their own k-mesh, these sums have 0.35 states per eV and atom at the Fermi level.", "The resistivity times λ is 23.4 × 10⁻¹⁶ Ω m² along c, 29.0 along a and 85.6 along b, with a harmonic mean of 33.8."]}, "run_times": {"this_property": ["r²SCAN single point with band energies, 5 runs (12 atoms, 147 k-points): from 9 s (bands at 50 k-points) to 55 s (bands at 320 k-points) on 16 vCPUs, summing to 2.8 min.", "BoltzTraP2, band interpolation and Boltzmann transport, 3 runs (12 atoms, 7 bands): from 3 s (50 irreducible k-points) to 3 s (322 irreducible k-points) on 4 vCPUs (Intel Xeon), summing to 9 s.", "Together these used 45 vCPU-minutes."]}}